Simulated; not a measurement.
{"formula": "Sc3SnCN", "space_group": "P-3m1", "property": "optical response and colour of a metal", "method": {"name": "r²SCAN", "program": "dft", "known_error": "In our tests on 21 metals, its reflectance near 633 nm missed the measured one by 4 percentage points in the median, but by 19 to 28 in copper, TiN and AuAl₂, and in an earlier test by 38 in VN."}, "notes": ["The spectrum is that of independent particles, without local fields or spin–orbit coupling. The free electrons' damping isn't calculated, but taken as 0.1 eV. The transitions between bands are smeared by 0.1 eV, and their lifetimes, which would smooth peaks and dips, are left out.", "A reflectance is a flat surface's at normal incidence, and the colour is that of its mirror reflection in daylight. They and ε are means over polarisations. The film is free-standing and has that mean ε, and the sunlight is AM1.5G. The sphere is far smaller than the wavelength, and a value for a range is a mean over photon energy.", "These are the figures of the magnetic order that is given, and can change much with that order. The plasma energy and colour can be far off if the moments are false.", "The lowest plasmon is taken as the first energy at which ε₁ rises through zero with an ε₂ under 2, or under 5 if that zero is sharp. The strongest peak of energy loss can lie far higher. Over 8 eV ε₁ often grazes zero, so the plasmon can be many eV wide, and another zero could have counted. Its energy hasn't been tested against measurement."], "caution": "The crystal's structure or ground state is in some doubt; see the notes after the results.", "values": {"unscreened_plasma_energy_of_free_electrons_eV": 3.88, "least_unscreened_plasma_energy_over_polarisations_eV": 0.26, "polarisation_of_plasmon_and_onset": "across c", "lowest_plasmon_eV": 13.17, "interband_onset_eV": null, "reflectance_percent": {"450 nm": 40, "550 nm": 47, "633 nm": 51, "650 nm": 52}, "permittivity_at_633_nm": {"ε1": 0.91, "ε2": 14}, "interband_ε2": {"0.5 eV": 27, "0.75 eV": 15, "1 eV": 24, "1.25 eV": 24, "1.5 eV": 16, "2 eV": 14, "3 eV": 9.7, "5 eV": 7.1}, "colour_CIELAB": {"L*": 74, "a*": 1, "b*": 7, "C*": 7}, "sunlight_absorbed_by_an_opaque_piece_percent": 47, "daylight_through_a_10_nm_film_percent": 35, "width_of_hyperbolic_range_eV": 0.37, "absorption_of_a_small_sphere_in_water_um2_per_um3": {"400 to 700 nm": 20, "700 to 1350 nm": 5.2}, "mean_interband_ε2_from_800_to_2500_nm": 21}, "structure": {"cell": {"a": 3.298, "c": 20.179}, "sites": [["Sc", "1a", 0, 0, 0], ["Sc", "1b", 0, 0, 0.5], ["Sc", "2d", "1/3", "2/3", 0.1213], ["Sc", "2d", "1/3", "2/3", 0.3739], ["Sn", "2c", 0, 0, 0.2438], ["C", "2d", "1/3", "2/3", 0.5715], ["N", "2d", "1/3", "2/3", 0.9343]], "relaxed_in": "r²SCAN", "starting_structure": "a calculated one from the Open Quantum Materials Database"}, "ground_state": {"method": "r²SCAN", "program": "dft", "energy_above_hull_meV_per_atom": 80, "magnetic_order": "ferromagnetic", "kind_of_order_is_decided_in_this_method": false}, "notes_on_the_results": {"notes": ["The free electrons' plasma energy is 3.88 eV (4.7 across c and 0.3 along c). The plasmon is given for light polarised across c, where the crystal conducts best. That polarisation's ε₁ first rises through zero at 0.89 eV, but with an ε₂ of 18 that is too damped to count as a plasmon. The lowest zero that is sharp, or has little loss, is the plasmon at 13.17 eV.", "Up to 8 eV, the mean ε₂ of the transitions between bands has a local peak of 32 at 1.1 eV. For light polarised across c, the ε₂ of the transitions between bands is already over 1 at 0.3 eV, the lowest energy that is looked at, so no onset is given. A clear window, in which it stays under 1 just above the plasmon, is looked for only where the plasmon lies under 5 eV.", "At 633 nm, by axis, ε is −4.0 + 12i across c and 11 + 17i along c. Depending on the polarisation, it reflects 54% across c and 45% along c, a contrast of 8 points by the unrounded values.", "The absorption of a small sphere of it in water has no strong, clear peak between 0.5 and 5 eV, but rises to 63 μm² per μm³ by 5 eV. The sphere's plasmon needs ε₁ near −3.5 and a small ε₂.", "From 0.3 eV, the lowest energy that is looked at, to 0.67 eV the crystal is hyperbolic: ε₁ is negative for one polarisation and positive for another, and in both larger in size than ε₂. The loss matters least at 0.30 eV, where ε is −192 + 116i across c and 29 + 17i along c. Its upper end is set by the positive ε₁, and just beyond it ε is 18 + 18i along c.", "The remaining notes are on the crystal's structure and ground state.", "The magnetic order is undecided, since no order with opposed spins was tried. DFT often gives a metal weak moments that the real one lacks, so this one's may not be real."]}, "run_times": {"this_property": ["r²SCAN single point with independent-particle optics (12 atoms, 450 k-points, 146 bands, k·p interpolation between the k-points, spin-polarised): 2.0 min on 16 vCPUs (Intel Xeon)."]}}